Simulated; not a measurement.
{"material": "A free film of tetragonal (P4₂/nmc) Hf0.5Zr0.5O2 with (110) faces, 6 layers of cations thick, at its crystal's own lattice, with 1 × (HF taken up) on each face of the cell", "series": ["A free film of tetragonal (P4₂/nmc) Hf0.5Zr0.5O2 with (110) faces, 6 layers of cations thick, at its crystal's own lattice, with both faces ended alike. What changes is the ending.", "A free film of a compound in the phase tetragonal (P4₂/nmc) with (110) faces, 6 layers of cations thick, at its crystal's own lattice, with 1 × (HF taken up) on each face of the cell. What changes is the compound.", "A free film of Hf0.5Zr0.5O2 with faces that come from the fluorite cube's {100}, 6 layers of cations thick, at its crystal's own lattice, with 1 × (HF taken up) on each face of the cell. What changes is the phase and its face.", "A free film of tetragonal (P4₂/nmc) Hf0.5Zr0.5O2 with (110) faces, 6 layers of cations thick, at its crystal's own lattice, with n × (HF taken up) on each face of the cell. What changes is the number n."], "method": "Plane-wave PAW DFT in VASP 6.6.1, with static nuclei and a 600 eV cutoff, on a neutral periodic film of Hf6Zr6O24F2H2 with 14 Å of vacuum and a dipole correction. It was cut from the crystal's r²SCAN+rVV10 structure (indexed on a cell of 3.580, 3.580 and 5.181 Å at 90.0°, 90.0° and 90.0°), with a face of 5.062 × 5.181 Å at 90.0°. Hf and Zr fill alternate planes, which cross the film. Energies are on a 2×2 k-mesh that is shifted off Γ. Levels are on a 2×2 one with Γ, which can miss a band's edge, and so are HSE06's energies, as differences from r²SCAN+rVV10's. One-shot HSE06 is HSE06's energy and levels on r²SCAN+rVV10's orbitals, without self-consistency. There is no vibrational energy, substrate or electrode. The learned potential PET-MAD, with an electrostatic term of ours, relaxed 423 arrangements of a face on 1 cut of the crystal, with the inside held, and then 48 whole films. It also relaxed 10 starts made from the forms that like films take at another thickness or strain, in a smaller cell or in a like compound, or from its own with Hf and Zr exchanged. With steps from PET-MAD, r²SCAN+rVV10 relaxed 6 structures, and this is the lowest that keeps the phase. The others ended +0.07, -0.35, -0.41, -2.00 and -2.13 eV from it. No larger cell was searched, and no other phase unless this film or a like one fell into it. Every atom was free, with no symmetry. The other functionals' values are single points on that structure and on its crystal's. By our own marks, a film keeps its phase if at most a twentieth of its middle layers' bonds break, as few are new, and as vectors they lie within 0.3 Å of the crystal's on average, and keep 40% of the differences between their lengths. A bond that moves by over 1.2 Å counts as broken.", "known_errors": ["We have no measured energy for this sort of ending.", "The crystals' ionisation energies in HSE06, one-shot or self-consistent, against 9 from photoemission on oxides and GaN: 7% off on average (our mark is 10%), and 3 are too large in size; the changes between them are 71% off (mark 50%), and 24 of 27 go the right way. This missed our marks.", "A search with twice the effort, from another seed, found a lower form, by over 0.02 J/m², in 3 of 34 films with an ending or moved ions that keep their phase. The largest gain was 0.09 J/m², or 8% of their mean surface energy.", "The records give the forms so found, but a film with no such start may have missed as much.", "With hydrogen on the faces, the levels depend on which of several nearly tied arrangements is lowest. In 33 of our first 94 watered films with several forms, those within 0.1 eV of each other differed by over 0.5 eV in the vacuum's step, and by up to 1.9 eV, or 30% of an ionisation energy.", "In PBEsol, Quantum ESPRESSO's energies for each area differ from VASP's by 1.1% on average, in 82 of our bare films.", "On average over the 306 of our bare Hf0.5Zr0.5O2 films that had both, one-shot HSE06 differs from self-consistent HSE06 by 0.2% in the energy for each area, +0.05 eV (+0.6%) in the ionisation energy and +0.13 eV (+2.4%) in the gap."], "doubts": ["Some of these results are doubtful; see the notes after them."], "thickness_at_the_crystal's_density_nm": 1.52, "r²SCAN+rVV10_phase": "Of the 48 bonds that its middle has as cut, it has broken 0, and it has made 0 new. As vectors they lie 0.11 Å from the crystal's, and have 87% of the differences between their lengths. The coordination there is 6.7. So it keeps its phase. It is only metastable, as another film that was found lies 2.13 eV a cell (178 meV per cation) lower in r²SCAN+rVV10, at the same lattice. Of the 48 bonds that that one's middle has as cut, it has broken 6, and it has made 0 new. As vectors they lie 0.71 Å from the crystal's, and have 43% of the differences between their lengths. The coordination there is 6.7. So it has left its phase, as it was cut. Of the compound's crystals that we calculated, each turned and strained to fit, the nearest to its middle is monoclinic (P2₁/c), with the atoms a root-mean-square 0.14 Å off, and the next is non-polar orthorhombic (Pbcn), at 0.34 Å.", "energies": {"about": "The film's energy over that of its crystal and the gases, for the area of its two faces, so it's their mean. The cell takes up 2 HF, as free molecules at 0 K.", "surface_energy_J_per_m2": {"r²SCAN+rVV10": 0.642, "r²SCAN": 0.456, "PBEsol": 0.476, "LDA": 0.523, "one-shot HSE06": 0.474, "HSE06": 0.47, "spread_as_percent_of_the_main_value": 29}, "the_compound's_usual_phase": "monoclinic (P2₁/c)", "the_film's_energy_over_that_phase's_crystal_and_the_gases_meV_per_cation": {"r²SCAN+rVV10": 269.9, "r²SCAN": 238.5, "PBEsol": 236.5, "LDA": 227.4, "one-shot HSE06": 255.1, "HSE06": 253.1}, "its_own_crystal's_part_of_that_meV_per_cation": {"r²SCAN+rVV10": 94.9, "r²SCAN": 114.1, "PBEsol": 106.6, "LDA": 84.7, "one-shot HSE06": 125.9, "HSE06": 124.8}, "coverage": "3.81 × (HF taken up) per nm²", "energy_of_the_change_from_the_bare_film_eV": {"for": "each (HF taken up)", "r²SCAN+rVV10": -2.539, "r²SCAN": -2.396, "PBEsol": -2.27, "LDA": -2.726, "one-shot HSE06": -2.192, "HSE06": -2.194, "methods_agree_on_the_sign": "yes"}}, "r²SCAN+rVV10_stress": {"about": "The film's stress beyond its crystal's, as the mean of its two faces. It's positive where a face would shrink, and x is along the cell's first axis.", "surface_stress_N_per_m": {"xx": 1.93, "yy": 3.77, "xy": 0.0}}, "levels_eV": {"the_top's_vacuum_over_the_bottom's": {"r²SCAN+rVV10": -0.01, "r²SCAN": -0.01, "PBEsol": -0.01, "LDA": -0.01, "HSE06": -0.01}, "about_the_edges": "Against the vacuum beside each face. The film's own edges are its last filled and first empty levels, wherever in the film they lie. The crystal's edges are those of the bulk, placed by the mean potential at the middle layers' cations, so they leave out surface states and confinement.", "the_film's_own_edges": {"r²SCAN+rVV10": {"top": {"ionisation_energy": 7.73, "electron_affinity": 3.46}, "bottom": {"ionisation_energy": 7.74, "electron_affinity": 3.47}, "gap": 4.27}, "one-shot HSE06": {"top": {"ionisation_energy": 8.51, "electron_affinity": 2.95}, "bottom": {"ionisation_energy": 8.52, "electron_affinity": 2.96}, "gap": 5.56}, "HSE06": {"top": {"ionisation_energy": 8.5, "electron_affinity": 3.08}, "bottom": {"ionisation_energy": 8.51, "electron_affinity": 3.09}, "gap": 5.42}}, "the_crystal's_edges": {"r²SCAN+rVV10": {"top": {"ionisation_energy": 8.13, "electron_affinity": 3.31}, "bottom": {"ionisation_energy": 8.14, "electron_affinity": 3.32}, "gap": 4.81}, "one-shot HSE06": {"top": {"ionisation_energy": 8.83, "electron_affinity": 2.8}, "bottom": {"ionisation_energy": 8.84, "electron_affinity": 2.81}, "gap": 6.03}, "HSE06": {"top": {"ionisation_energy": 8.87, "electron_affinity": 2.94}, "bottom": {"ionisation_energy": 8.88, "electron_affinity": 2.95}, "gap": 5.94}}, "change_in_the_crystal's_ionisation_energy_from_the_bare_film_as_the_faces'_mean": {"r²SCAN+rVV10": -0.04, "one-shot HSE06": -0.03, "HSE06": -0.01, "methods_agree_on_the_sign": "too close to tell"}}, "r²SCAN+rVV10_structure": {"about": "Coordinations are Hoppe's effective ones, with their weighted bond lengths. An anion's charge is Bader's, with its hydrogens'. A face's anions are those down to 1.2 Å under its outer layer of cations.", "space_group_within_0.05_A": "P2", "its_cut_leaves_two_like_faces": true, "the_crystal": {"coordination": 6.7, "bond_A": 2.15, "bader_charge_e": 2.68, "anions": ["8 O on 4 cations at 2.22 Å, -1.34 e"]}, "layers_of_cations_from_the_top": {"coordination": [6.1, 7.0, 6.7, 6.7, 7.0, 6.1], "bond_A": [2.114, 2.17, 2.151, 2.151, 2.171, 2.114], "bader_charge_e": [2.67, 2.68, 2.68, 2.68, 2.68, 2.67]}, "spacings_between_them_A": [2.602, 2.522, 2.545, 2.523, 2.602], "their_changes_from_the_crystal's_percent": [2.8, -0.3, 0.5, -0.3, 2.8], "each_face's_anions_and_any_foreign_ones_inside": {"top": ["1 F on 2 cations at 2.12 Å, -0.75 e", "1 O on 2 cations at 2.00 Å, -1.22 e", "1 O on 3 cations at 2.16 Å, -1.36 e", "1 OH on 2 cations at 2.21 Å, -0.69 e"], "bottom": ["1 F on 2 cations at 2.12 Å, -0.75 e", "1 O on 2 cations at 2.00 Å, -1.22 e", "1 O on 3 cations at 2.16 Å, -1.36 e", "1 OH on 2 cations at 2.21 Å, -0.69 e"]}, "cell_A": [[5.062, 0.0, 0.0], [0.0, 5.181, 0.0], [0.0, 0.0, 29.5]], "fractional_positions": {"H": "0.9111 0.5593 0.7626; 0.5869 0.5602 0.2374", "F": "0.2925 0.7829 0.7572; 0.2055 0.7853 0.2426", "O": "0.1899 0.2849 0.7524; 0.7847 0.6703 0.7472; 0.6714 0.1670 0.6929; 0.2000 0.7690 0.6741; 0.2020 0.2660 0.6666; 0.6746 0.6648 0.6608; 0.7298 0.2850 0.5915; 0.2527 0.7134 0.5870; 0.2433 0.2110 0.5832; 0.7477 0.7972 0.5828; 0.7498 0.6897 0.5000; 0.2492 0.3064 0.5000; 0.2496 0.7947 0.4998; 0.7496 0.2057 0.4998; 0.7513 0.7966 0.4171; 0.2562 0.2120 0.4167; 0.2460 0.7140 0.4126; 0.7699 0.2850 0.4080; 0.8237 0.6668 0.3389; 0.2962 0.2664 0.3332; 0.2989 0.7694 0.3256; 0.8271 0.1689 0.3068; 0.7141 0.6720 0.2525; 0.3102 0.2874 0.2474", "Zr": "0.0099 0.0111 0.7199; 0.4854 0.9913 0.6310; 0.0015 0.0004 0.5418; 0.4974 0.0003 0.4579; 0.0136 0.9919 0.3688; 0.4889 0.0123 0.2799", "Hf": "0.4423 0.5023 0.7136; 0.9896 0.5144 0.6261; 0.4995 0.4971 0.5442; 0.9996 0.4971 0.4556; 0.5093 0.5149 0.3737; 0.0563 0.5037 0.2861"}}, "notes_on_the_results": {"doubts": ["Any faces with which it leaves its phase are passed over, so its faces needn't be those that it has at other thicknesses.", "The bare film that its change counts from is only metastable, 0.64 J/m² over one that has left the phase, in r²SCAN+rVV10.", "No barrier towards the lower film was calculated, so this one may only rest on a shoulder on the way there."]}, "run_times": ["a crystal's r²SCAN+rVV10 relaxation in VASP, with steps from PET-MAD, 5 runs (12 to 24 atoms): 246 to 776 s each on 16 vCPUs (AMD EPYC, Intel Xeon).", "a search of the faces with the learned potential PET-MAD, 5 runs (36 to 40 atoms): 203 to 513 s each on 16 vCPUs (AMD EPYC, Intel Xeon).", "a film's r²SCAN+rVV10 relaxation in VASP, with steps from PET-MAD, 9 runs (36 to 40 atoms): 490 to 2,149 s each on 16 vCPUs (AMD EPYC, Intel Xeon).", "relaxations with the learned potential PET-MAD, 8 runs (36 to 40 atoms): 36 to 87 s each on 8 vCPUs (AMD EPYC, Intel Xeon).", "a film's single points in VASP, in r²SCAN+rVV10, r²SCAN, PBEsol and the LDA, with Bader's charges by critic2, 2 runs (36 to 40 atoms): 572 to 612 s each on 16 vCPUs (AMD EPYC).", "a film's one-shot HSE06 single point in VASP, after one in r²SCAN+rVV10, 2 runs (36 to 40 atoms): 319 to 372 s each on 16 vCPUs (AMD EPYC, Intel Xeon).", "a film's HSE06 single point in VASP, after one in r²SCAN+rVV10, 2 runs (36 to 40 atoms): 1,786 to 3,234 s each on 32 vCPUs (AMD EPYC).", "a crystal's single points in VASP, in r²SCAN+rVV10, r²SCAN, PBEsol and the LDA, with Bader's charges by critic2 (12 atoms): 136 s on 8 vCPUs (Intel Xeon).", "a crystal's one-shot HSE06 single point in VASP, after one in r²SCAN+rVV10, 3 runs (12 atoms): 97 to 210 s each on 8 vCPUs (AMD EPYC).", "a crystal's HSE06 single point in VASP, after one in r²SCAN+rVV10 (12 atoms): 750 s on 16 vCPUs (AMD EPYC).", "a crystal's single points in VASP, in r²SCAN+rVV10, r²SCAN, PBEsol and the LDA, with Bader's charges by critic2, 2 runs (12 atoms): 192 to 322 s each on 16 vCPUs (AMD EPYC).", "a crystal's HSE06 single point in VASP, after one in r²SCAN+rVV10, 2 runs (12 atoms): 929 to 1,123 s each on 32 vCPUs (AMD EPYC).", "a molecule's r²SCAN+rVV10 relaxation in VASP, and its single points in the other functionals (2 atoms): 496 s on 16 vCPUs (AMD EPYC)."]}